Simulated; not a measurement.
{"formula": "BaGaN", "space_group": "C2/m", "property": "Bader charges", "method": {"name": "r²SCAN, with Bader's analysis of the density", "program": "our DFT code", "known_error": "In our tests on over 100 crystals, our DFT code's and VASP's mean charges of an element differed by 0.01 e in the median, and by about 0.3 e at most, in perchlorates, where our DFT code's match a calculation with all the electrons."}, "notes": ["A Bader charge is not an oxidation state: in a salt it's usually smaller, and in an alloy it also counts how the atoms share the space.", "Our own script averages the atoms' charges, and gives any maximum of the density on a bond between two like atoms of a non-metal or metalloid to those atoms.", "Electrons between the atoms, as in an electride, count as an atom's unless the density has a maximum there."], "caution": "The crystal's structure or ground state is in some doubt; see the notes after the results.", "structure": {"cell": {"a": 7.66, "b": 4.307, "c": 8.79, "beta": 102.98}, "sites": [["Ba", "4i", 0.0803, 0, 0.3043], ["Ga", "4i", 0.3347, 0, 0.9997], ["N", "4i", 0.4205, 0, 0.4646]], "relaxed_in": "r²SCAN", "starting_structure": "a calculated one from the Alexandria database"}, "values": {"mean_charges_e": {"Ba": 1.32, "Ga": -0.58, "N": -0.74}, "mean_basin_volumes_Å3": {"Ba": 27.7, "Ga": 27.5, "N": 15.5}}, "ground_state": {"method": "r²SCAN", "program": "our DFT code", "energy_above_hull_meV_per_atom": 53, "magnetic_order": "antiferromagnetic"}, "notes_on_the_results": {"notes": ["The remaining notes are on the crystal's structure and ground state.", "Learned potentials relaxed some other structures of this formula and put them higher, and DFT didn't calculate them, so one may still be lower.", "Only some starts reach its moments, and DFT often gives such a metal moments that the real one lacks, so this one's may not be real."]}, "run_times": {"this_property": ["Our DFT code, r²SCAN single point with Bader charges (12 atoms, 320 k-points, spin-polarised): 28 s on 16 vCPUs (AMD EPYC)."]}}